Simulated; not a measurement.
{"formula": "YRh3As2", "space_group": "C2/m", "property": "relaxed structure and formation energy", "method": {"name": "r²SCAN", "program": "dft", "known_error": "On compounds other than oxides and halides in our tests, it missed measured formation enthalpies by 0.06 eV per atom and volumes by 1.6% on average. Its competing phases and elements may have used any of our builds. Put on one zero, their energies agreed within 0.13 meV per atom in nine of ten, but about one magnetic run in fifty ended in another state."}, "notes": ["A learned potential took the relaxation's first steps, and DFT finished it. No distortion of lower symmetry was looked for, except any that an order of spins or orbitals brings, so the crystal may be unstable against one.", "The hull is built from a list of measured and predicted phases of these elements, in the same method. Most of those were relaxed by a learned potential and then loosely by DFT, which in a few left the potential's cell as it was.", "In our tests the cohesive energies of 22 transition metals missed by 0.4 eV per atom on average, and a compound carries its elements' errors in proportion.", "The states at the Fermi level are averaged over about 0.1 eV.", "A label such as Y1 counts that element's sites, in the structure's order.", "The formation energy is relative to hcp Y (ferromagnetic in r²SCAN, unlike the real metal; the moments lower that metal by about 40 meV per Y atom), fcc Rh and black As (not its usual form).", "Our list of phases has no other structure of this formula, so none was compared."], "values": {"formation_energy_eV_per_atom": -0.938, "energy_above_hull_meV_per_atom": 1, "cohesive_energy_eV_per_atom": 5.3, "band_gap_eV": 0.0, "states_at_fermi_level_per_eV_per_atom": 0.28, "unenhanced_sommerfeld_coefficient_mJ_per_K2_per_mol_of_atoms": 0.67, "density_g_per_cm3": 9.08, "volume_Å3_per_atom": 16.68, "magnetic_order": "none", "dimensions_of_bonding": 3, "is_polar": false, "nearest_neighbours_Å": {"Rh–As": 2.35, "Y–As": 3.01}, "neighbours": {"Y1": "6 As (2 at 3.05 and 4 at 3.13 Å) and 6 Rh (2 at 3.06 and 4 at 3.08 Å) [YAs₆ octahedron, angles 78 to 102°]", "Y2": "6 As (2 at 3.01, 2 at 3.03 and 2 at 3.18 Å) and 9 Rh at 3.13 to 3.44 Å [YAs₆ trigonal prism]", "Rh1": "4 As (2 at 2.41 and 2 at 2.63 Å), 4 Rh at 2.82 Å and 4 Y at 3.34 Å", "Rh2": "4 As (2 at 2.43 and 2 at 2.61 Å), 5 Rh (1 at 2.78, 2 at 2.82 and 2 at 2.84 Å) and 2 Y at 3.06 and 3.14 Å", "Rh3": "4 As (1 at 2.35, 1 at 2.48 and 2 at 2.56 Å), 5 Rh (1 at 2.78, 2 at 2.84 and 2 at 2.85 Å) and 3 Y (2 at 3.13 and 1 at 3.44 Å) [RhAs₄ tetrahedron, angles 101 to 119°]", "Rh4": "4 As (1 at 2.39, 1 at 2.42 and 2 at 2.58 Å), 3 Rh (1 at 2.84 and 2 at 2.96 Å) and 2 Y at 3.14 Å [RhAs₄ tetrahedron, angles 100 to 118°]", "Rh5": "4 As (1 at 2.41, 2 at 2.51 and 1 at 2.70 Å), 5 Rh (3 at 2.84 and 2 at 2.85 Å) and 3 Y (2 at 3.08 and 1 at 3.43 Å)", "As1": "6 Rh at 2.42 to 2.58 Å and 3 Y (1 at 3.05 and 2 at 3.18 Å)", "As2": "7 Rh at 2.35 to 2.61 Å and 2 Y at 3.03 Å", "As3": "5 Rh at 2.39 to 2.70 Å and 4 Y (2 at 3.01 and 2 at 3.13 Å)"}, "shortest_distances_of_other_pairs_Å": {"Y–Y": 3.95}, "lowest_mixture_of_other_formulas": [{"formula": "Y6Rh20As13", "space_group": "P-3", "share_of_atoms": 0.897, "formation_energy_eV_per_atom": -0.912, "structure_is_by_analogy": true}, {"formula": "Y3Rh7As4", "space_group": "C2/m", "share_of_atoms": 0.081, "formation_energy_eV_per_atom": -0.99, "structure_is_from": "Alexandria"}, {"formula": "YAs", "space_group": "Fm-3m", "share_of_atoms": 0.023, "formation_energy_eV_per_atom": -1.816, "structure_is_from": "the Materials Project"}], "energy_above_that_mixture_meV_per_atom": 1}, "structure": {"cell": {"a": 16.244, "b": 3.953, "c": 9.799, "beta": 107.36}, "sites": [["Y", "2a", 0, 0, 0], ["Y", "4i", 0.1564, 0, 0.6974], ["Rh", "2d", 0, 0.5, 0.5], ["Rh", "4i", 0.0407, 0, 0.3256], ["Rh", "4i", 0.2197, 0, 0.3926], ["Rh", "4i", 0.3207, 0, 0.0449], ["Rh", "4i", 0.3774, 0, 0.7971], ["As", "4i", 0.1956, 0, 0.1301], ["As", "4i", 0.3621, 0, 0.5449], ["As", "4i", 0.4597, 0, 0.2194]], "relaxed_in": "r²SCAN", "before_relaxation": {"source": "a calculated one from the Alexandria database", "space_group": "C2/m", "cell": {"a": 16.398, "b": 3.986, "c": 9.87, "beta": 107.66}, "sites": [["Y", "2a", 0, 0, 0], ["Y", "4i", 0.1562, 0, 0.6962], ["Rh", "2d", 0, 0.5, 0.5], ["Rh", "4i", 0.0402, 0, 0.3258], ["Rh", "4i", 0.2193, 0, 0.392], ["Rh", "4i", 0.3198, 0, 0.0431], ["Rh", "4i", 0.3787, 0, 0.7982], ["As", "4i", 0.1948, 0, 0.1292], ["As", "4i", 0.3622, 0, 0.5449], ["As", "4i", 0.4589, 0, 0.2189]]}}, "notes_on_the_results": {"notes": ["Through its 6 As, Y1 shares edges with 4 Y and 10 Rh, and corners with 8 Y (Y–As–Y 139 to 151°) and 12 Rh. Through its 6 As, Y2 shares faces with 2 Y, edges with 1 Y and 11 Rh, and corners with 4 Y (Y–As–Y 139 to 151°) and 14 Rh. Through its 4 As, each Rh shares edges with 3 to 5 Y and 3 to 7 Rh, and corners with 3 to 6 Y and 6 to 13 Rh (Rh–As–Rh 100 to 146°).", "The relaxed crystal is itself among the listed phases, one from Alexandria.", "No lower state came from starting with parallel spins.", "Its electrons could fill whole bands, but these overlap the next by at least 0.91 eV."]}, "run_times": {"relaxation_and_ground_state": ["The learned potential PET-MAD, first guess at the structure, which DFT may not use (18 atoms): 19 s on 4 vCPUs (AMD EPYC).", "r²SCAN single point, 5 runs (18 atoms): from 25 s (120 k-points, light settings) to 64 s (120 k-points, spin-polarised, light settings) on 4 vCPUs, summing to 3.9 min.", "r²SCAN relaxation (18 atoms, 144 k-points, 6 steps): 2.2 min on 4 vCPUs (Intel Xeon Platinum 8488C).", "r²SCAN single point with band energies (18 atoms, 160 k-points, bands at 232 k-points): 2.3 min on 4 vCPUs (Intel Xeon 6975P-C).", "Together these used 35 vCPU-minutes."]}}